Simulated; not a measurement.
{"formula": "BaSrMg6", "space_group": "Amm2", "property": "relaxed structure and formation energy", "method": {"name": "r²SCAN", "program": "dft", "known_error": "On alloys and other crystals with few anions or none in our tests, it missed measured formation enthalpies by 0.05 eV per atom and volumes by 1.5% on average. Its competing phases and elements may have used any of our builds. Put on one zero, their energies agreed within 0.13 meV per atom in nine of ten, but about one magnetic run in fifty ended in another state."}, "notes": ["A learned potential took the relaxation's first steps, and DFT finished it. No distortion of lower symmetry was looked for, except any that an order of spins or orbitals brings, so the crystal may be unstable against one.", "The hull is built from a list of measured and predicted phases of these elements, in the same method. Most of those were relaxed by a learned potential and then loosely by DFT, which in a few left the potential's cell as it was.", "The states at the Fermi level are averaged over about 0.1 eV.", "A label such as Mg1 counts that element's sites, in the structure's order.", "The formation energy is relative to bcc Ba, fcc Sr (ferromagnetic in r²SCAN, unlike the real metal; the moments lower that metal by about 8 meV per Sr atom) and hcp Mg.", "The relaxed crystal is itself among the listed phases, one from the Materials Project."], "caution": "Some of these results are doubtful; see the notes after them.", "structure": {"cell": {"a": 5.299, "b": 7.768, "c": 12.461}, "sites": [["Ba", "2a", 0, 0, 0], ["Sr", "2b", 0.5, 0, 0.3015], ["Mg", "2a", 0, 0, 0.498], ["Mg", "2b", 0.5, 0, 0.8], ["Mg", "4d", 0, 0.1994, 0.7284], ["Mg", "4e", 0.5, 0.1997, 0.5716]], "relaxed_in": "r²SCAN", "before_relaxation": {"source": "a calculated one from the Alexandria database", "space_group": "Amm2", "cell": {"a": 5.381, "b": 7.622, "c": 12.371}, "sites": [["Ba", "2a", 0, 0, 0], ["Sr", "2b", 0.5, 0, 0.3039], ["Mg", "2a", 0, 0, 0.4954], ["Mg", "2b", 0.5, 0, 0.806], ["Mg", "4d", 0, 0.2055, 0.7311], ["Mg", "4e", 0.5, 0.2061, 0.5719]]}}, "values": {"formation_energy_eV_per_atom": 0.017, "energy_above_hull_meV_per_atom": 110, "cohesive_energy_eV_per_atom": 1.75, "band_gap_eV": 0.0, "states_at_fermi_level_per_eV_per_atom": 0.71, "unenhanced_sommerfeld_coefficient_mJ_per_K2_per_mol_of_atoms": 1.67, "density_g_per_cm3": 2.4, "volume_Å3_per_atom": 32.06, "magnetic_order": "none", "dimensions_of_bonding": 3, "is_polar": true, "nearest_neighbours_Å": {"Mg–Mg": 3.1, "Sr–Mg": 3.61, "Ba–Mg": 3.64}, "neighbours": {"Ba": "12 Mg at 3.64 to 3.88 Å [distorted anticuboctahedron]", "Sr": "12 Mg at 3.61 to 3.88 Å [distorted anticuboctahedron]", "Mg1": "6 Mg (4 at 3.20 and 2 at 3.26 Å), 2 Sr at 3.61 Å and 2 Ba at 3.88 Å", "Mg2": "6 Mg (4 at 3.20 and 2 at 3.24 Å), 2 Ba at 3.64 Å and 2 Sr at 3.88 Å", "Mg3": "6 Mg at 3.10 to 3.29 Å, 2 Sr at 3.65 Å and 2 Ba at 3.68 and 3.72 Å", "Mg4": "6 Mg at 3.10 to 3.29 Å, 2 Ba at 3.64 Å and 2 Sr at 3.69 and 3.71 Å"}, "lowest_mixture_of_other_formulas": [{"formula": "Ba6Mg23", "space_group": "Fm-3m", "share_of_atoms": 0.583, "formation_energy_eV_per_atom": -0.084, "structure_is_from": "the Materials Project"}, {"formula": "SrMg2", "space_group": "P6_3/mmc", "share_of_atoms": 0.375, "formation_energy_eV_per_atom": -0.111, "structure_is_from": "the Materials Project"}, {"formula": "Ba2Mg17", "space_group": "R-3m", "share_of_atoms": 0.042, "formation_energy_eV_per_atom": -0.068, "structure_is_from": "the Materials Project"}], "energy_above_that_mixture_meV_per_atom": 110}, "notes_on_the_results": {"notes": ["Learned potentials relaxed some other structures of this formula and put them higher, and DFT didn't calculate them, so one may still be lower.", "No moments survive from a start with parallel spins."]}, "run_times": {"relaxation_and_ground_state": ["The learned potential PET-MAD, first guess at the structure, which DFT may not use (8 atoms): 12 s on 4 vCPUs (AMD EPYC).", "r²SCAN single point, 4 runs (8 atoms): from 10 s (120 k-points, light settings) to 40 s (48 k-points, spin-polarised) on 4 vCPUs (Intel Xeon), summing to 1.8 min.", "r²SCAN relaxation, 2 runs (8 atoms, 5 steps): 12 s (175 k-points) and 41 s (336 k-points) on 16 vCPUs.", "r²SCAN single point with band energies (8 atoms, 192 k-points, bands at 166 k-points): 6 s on 16 vCPUs (AMD EPYC).", "Together these used 24 vCPU-minutes."]}}